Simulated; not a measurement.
{"series": "NiHCl* → NiCl* + H*, on the clean faces of conductors", "what_changes": "the face", "about": "These values are gathered from the members' own records, and the series may have further members that aren't given here. A pair of members is compared in the methods that have both. The methods disagree on it if two put it in opposite orders, each by more than any stated margin, and it's otherwise too close to tell if one is within that margin. Signs are counted likewise. A percentage is null where the mean size is within the margin. Agreement between methods doesn't show that they're right.", "quantities": [{"quantity": "the reaction's energy, in eV", "methods_and_checks": ["Plane-wave PAW DFT. rev-vdW-DF2 made the structures and vibrations, from starts that learned potentials proposed, and r²SCAN+rVV10, optB88-vdW and RPBE are single points on those structures. optB88-vdW is close kin to rev-vdW-DF2, so their agreement shows little, and RPBE has no dispersion, so it binds large fragments too weakly. A star marks what is adsorbed. Each fragment is alone in its cell on a clean face, where a film that grows is crowded and rough. Energies are electronic, with no zero-point energy unless they say so. Against 9 binding energies of H, O and small molecules on Ru, Rh and Ir, derived from measurements, the mean absolute error was 0.33 eV (29% of the mean size) in rev-vdW-DF2, 0.49 (43%) in r²SCAN+rVV10, 0.33 (29%) in optB88-vdW and 0.29 (25%) in RPBE. In rev-vdW-DF2, all of them were too strong. RPBE's error is mostly that of NH₃ and two alkanes, which it binds too weakly or not at all. In rev-vdW-DF2, 7 differences between them of over 0.2 eV (0.61 on average) were 25% off, and 100% had the right sign. So rev-vdW-DF2 missed our pass mark (0.2 eV and 25%, with differences under 50% off and 85% right in sign). Trends between faces are barely tested. No measured case had a halogen, a precursor or a large ligand, or was on Mo or a compound. In all 26 whole reactions that were checked against tabulated enthalpies (of metal halides, carbonyls and RuO₄), all four methods put the way from the gaseous precursor to the film too far uphill, by a mean 1.6 to 1.9 eV a molecule (47% to 57% of the mean size). Their spread doesn't show this error, and how it's shared among the steps is unknown."], "members": [{"member": "Ni(111)", "rev-vdW-DF2": 0.14, "r²SCAN+rVV10": 0.21, "optB88-vdW": 0.16, "RPBE": 0.14}, {"member": "NiAl(100)", "rev-vdW-DF2": 0.18, "r²SCAN+rVV10": 0.29, "optB88-vdW": 0.14, "RPBE": 0.15}, {"member": "NiAl(110)", "rev-vdW-DF2": 0.12, "r²SCAN+rVV10": 0.13, "optB88-vdW": 0.13, "RPBE": 0.11}, {"member": "Ni₂Al₃(10-11)", "rev-vdW-DF2": -0.03, "r²SCAN+rVV10": 0.06, "optB88-vdW": -0.07, "RPBE": -0.1}], "agreement": {"margin": 0.05, "all methods but RPBE": {"on_each_member's_sign": {"agree": 3, "disagree": 1}, "on_each_pair's_order": {"agree": 3, "disagree": 0, "too_close_to_tell": 3}}, "all methods": {"on_each_member's_sign": {"agree": 3, "disagree": 1}, "on_each_pair's_order": {"agree": 3, "disagree": 0, "too_close_to_tell": 3}}, "r²SCAN+rVV10 against rev-vdW-DF2": {"on_each_member's_sign": {"agree": 3, "disagree": 0, "too_close_to_tell": 1}, "on_each_pair's_order": {"agree": 4, "disagree": 0, "too_close_to_tell": 2}, "mean_difference": 0.07, "mean_absolute_difference_as_percent_of_the_mean_size": 59.6, "mean_absolute_difference_in_changes_between_members_as_percent_of_their_mean_size": 49.2}, "optB88-vdW against rev-vdW-DF2": {"on_each_member's_sign": {"agree": 3, "disagree": 0, "too_close_to_tell": 1}, "on_each_pair's_order": {"agree": 3, "disagree": 0, "too_close_to_tell": 3}, "mean_difference": -0.0125, "mean_absolute_difference_as_percent_of_the_mean_size": 23.4, "mean_absolute_difference_in_changes_between_members_as_percent_of_their_mean_size": 35.4}, "RPBE against rev-vdW-DF2": {"on_each_member's_sign": {"agree": 3, "disagree": 0, "too_close_to_tell": 1}, "on_each_pair's_order": {"agree": 3, "disagree": 0, "too_close_to_tell": 3}, "mean_difference": -0.0275, "mean_absolute_difference_as_percent_of_the_mean_size": 23.4, "mean_absolute_difference_in_changes_between_members_as_percent_of_their_mean_size": 35.4}}}, {"quantity": "the barrier, as the rise from the reactants to the highest of them, the top and the products, in eV", "methods_and_checks": ["Plane-wave PAW DFT. rev-vdW-DF2 made the structures and vibrations, from starts that learned potentials proposed, and r²SCAN+rVV10, optB88-vdW and RPBE are single points on those structures. optB88-vdW is close kin to rev-vdW-DF2, so their agreement shows little, and RPBE has no dispersion, so it binds large fragments too weakly. A star marks what is adsorbed. Each fragment is alone in its cell on a clean face, where a film that grows is crowded and rough. Energies are electronic, with no zero-point energy unless they say so. Against 15 barriers of small molecules on Ru, Rh, Ir and NiAl, derived from measurements (three are those of functionals that match molecular beams, one of them RPBE), the mean absolute error was 0.41 eV (46% of the mean size) in rev-vdW-DF2, 0.50 (55%) in r²SCAN+rVV10, 0.35 (39%) in optB88-vdW and 0.16 (18%) in RPBE. On average rev-vdW-DF2 put the 7 from the gas 0.56 eV (77%) too low, the 5 splittings on the surface 0.29 eV (31%) too low and the 3 recombinations 0.28 eV (22%) too high. In rev-vdW-DF2, 29 differences between them of over 0.2 eV (0.87 on average) were 58% off, and 86% had the right sign. So rev-vdW-DF2 missed our pass mark (0.2 eV and 25%, with differences under 50% off and 85% right in sign). RPBE met it. Trends between faces are barely tested. No measured case had a halogen, a precursor or a large ligand, or was on Mo or a silicide. In all 26 whole reactions that were checked against tabulated enthalpies (of metal halides, carbonyls and RuO₄), all four methods put the way from the gaseous precursor to the film too far uphill, by a mean 1.6 to 1.9 eV a molecule (47% to 57% of the mean size). Their spread doesn't show this error, and how it's shared among the steps is unknown."], "members": [{"member": "Ni(111)", "rev-vdW-DF2": 0.23, "r²SCAN+rVV10": 0.29, "optB88-vdW": 0.26, "RPBE": 0.24}, {"member": "NiAl(100)", "rev-vdW-DF2": 0.63, "r²SCAN+rVV10": 0.75, "optB88-vdW": 0.61, "RPBE": 0.6}, {"member": "NiAl(110)", "rev-vdW-DF2": 0.31, "r²SCAN+rVV10": 0.33, "optB88-vdW": 0.31, "RPBE": 0.31}, {"member": "Ni₂Al₃(10-11)", "rev-vdW-DF2": 0.41, "r²SCAN+rVV10": 0.53, "optB88-vdW": 0.38, "RPBE": 0.34}], "agreement": {"margin": 0.05, "all methods but RPBE": {"on_each_member's_sign": {"agree": 4, "disagree": 0}, "on_each_pair's_order": {"agree": 5, "disagree": 0, "too_close_to_tell": 1}}, "all methods": {"on_each_member's_sign": {"agree": 4, "disagree": 0}, "on_each_pair's_order": {"agree": 4, "disagree": 0, "too_close_to_tell": 2}}, "r²SCAN+rVV10 against rev-vdW-DF2": {"on_each_member's_sign": {"agree": 4, "disagree": 0}, "on_each_pair's_order": {"agree": 5, "disagree": 0, "too_close_to_tell": 1}, "mean_difference": 0.08, "mean_absolute_difference_as_percent_of_the_mean_size": 20.3, "mean_absolute_difference_in_changes_between_members_as_percent_of_their_mean_size": 27.7}, "optB88-vdW against rev-vdW-DF2": {"on_each_member's_sign": {"agree": 4, "disagree": 0}, "on_each_pair's_order": {"agree": 5, "disagree": 0, "too_close_to_tell": 1}, "mean_difference": -0.005, "mean_absolute_difference_as_percent_of_the_mean_size": 5.1, "mean_absolute_difference_in_changes_between_members_as_percent_of_their_mean_size": 15.4}, "RPBE against rev-vdW-DF2": {"on_each_member's_sign": {"agree": 4, "disagree": 0}, "on_each_pair's_order": {"agree": 5, "disagree": 0, "too_close_to_tell": 1}, "mean_difference": -0.0225, "mean_absolute_difference_as_percent_of_the_mean_size": 7.0, "mean_absolute_difference_in_changes_between_members_as_percent_of_their_mean_size": 20.8}}}]}